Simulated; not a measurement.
{"what": "The passage of one H atom through monolayer 1H-WS₂ with no defect.", "series": ["Non-metal atoms through monolayer 1H-WS₂ with no defect (the atom changes)", "H atoms through openings in monolayer 1H-WS₂ (the opening changes)", "H atoms through sheets with no defect (the sheet changes)"], "method": "Plane-wave PAW DFT in VASP 6.6.1, with Gaussian smearing of 0.01 eV, and a correction of the energy for the cell's dipole. Structures, and every value that names no other method, are from r²SCAN+rVV10 on Γ alone, at its own lattice constant. Structures, paths and vibrations are on quicker settings (450 eV, coarser grids and softer datasets), and the values under energies are single points at 500 eV. At each minimum and top the next lower total moment was tried too. So was the next higher, if the free guest and the empty sheet have that much, if moments were opposed, or if the gap for turning a spin was under 1.2 eV. Where a low-lying state had two or more unpaired electrons on separate atoms, one start with those opposed was tried as well. The values of HSE06+D3(BJ), rev-vdW-DF2, RPBE+D3(0) are single points at those structures, from r²SCAN+rVV10's lowest spin state and any of another total within 0.4 eV, and not their own minima or saddles. D3 is added by the library dftd3, with no three-body term. Each value under energies includes the change that r²SCAN+rVV10 gave on a shifted 2×2 k-mesh. The periodic cell is neutral, with one guest, and the sheet free-standing, with no substrate or field. Spin is collinear, with no spin–orbit coupling. Energies are static, with no zero-point or thermal terms, except where they say so.", "search": "The learned potential PET-MAD-S 1.6 proposed the structures: it dropped the atom on up to ten spots of each face (or of one, where they're alike) and put it at 16 random places in the sheet, all within 2.4 Å of the cell's middle, and relaxed 3 ways through, of which 1 had its minima relaxed in DFT. The minima and tops given here were then relaxed in r²SCAN+rVV10, with every atom free and the cell fixed, by our own optimiser. A hop's images were roughly relaxed across it, each with a spring to its proposed place, and its saddle was then converged with no spring. A saddle's order was tested only in the guest's own vibrations. The atom was also dropped on any of the usual sites that those lacked in r²SCAN+rVV10 itself, and straight over the potential's best landing if that lay within the sheet and no other drop had reached it. The path is the lowest over all those hops, which may be joined through copies by symmetry. Hops that looked far lower than the highest weren't climbed. No path was tried on which the atom stays behind in place of one of the sheet's, or carries one away, so a lower route may exist.", "lab_check": "This kind missed its only measured barrier: r²SCAN+rVV10 gives 4.2 eV for H through flat graphene, four times the 1.0 eV that one lab infers for it (Sun et al., arXiv:1912.09220), perhaps of another process. H's binding to graphene is within 3% of a value inferred from its lifetime on graphite, and Si's bond in graphene's vacancy within 4% of its imaged length. Six of seven observed sites or moments are right. The exception is H on h-BN, which is seen on B in a thin film, and here rests unbonded. Nothing is checked for the chalcogenides, or for a barrier at a defect.", "known_errors": "The search can miss a lower path or minimum. Two random cases that were searched again, harder and from another seed, gave the same within 1 meV, which is too few to say how often. The cell's size is still untested for atoms. The other functionals are at the main one's lattice constant, so part of their spread is strain. In graphene and h-BN, RPBE gains about 0.8 eV for each Å by which the sheet's bonds lengthen in all, which can be most of a low barrier, and rev-vdW-DF2 a third of that. ", "definitions": "A minimum counts if the guest has pulled none of the sheet's atoms from its place, or else only where no other was found. A landing is the lowest such one that an atom dropped from that side relaxed into, which can lie within the sheet, or any lower one on the paths at over 2.1 Å from the middle on that side, if the way from there has the same top. A barrier is the path's top over that landing, so it leaves out the energy to get away again afterwards. The binding energy is the free atom's and the empty sheet's, less that of the deepest minimum that counts, which needn't lie on the path. A height is over the sheet's middle plane, as that lies about the atom.", "empty_sheet": {"cell": "W27S54", "lattice_constant_A": 3.175, "faces_are_alike": true, "widest_straight_channel_radius_to_the_nuclei_A": 1.83, "cell_moment_muB": 0, "gap_between_the_cells_levels_at_Γ_eV": {"r²SCAN+rVV10": 1.95, "HSE06+D3(BJ)": 2.32}}, "free_atom_moment_muB": {"r²SCAN+rVV10": 1.0, "HSE06+D3(BJ)": 1.0, "rev-vdW-DF2": 1.0, "RPBE+D3(0)": 1.0}, "outcome": "In r²SCAN+rVV10 the top lies 0.5 eV over the free atom, so a landed atom leaves the sheet more easily than it passes, unless leaving has as high a barrier, which wasn't calculated.", "energies": {"barrier_from_above_eV": {"r²SCAN+rVV10": 1.01, "HSE06+D3(BJ)": 1.04, "rev-vdW-DF2": 0.9, "RPBE+D3(0)": 0.92}, "binding_energy_eV": {"r²SCAN+rVV10": 0.46, "HSE06+D3(BJ)": 0.41, "rev-vdW-DF2": 0.54, "RPBE+D3(0)": 0.46}, "top_over_the_free_atom_eV": {"r²SCAN+rVV10": 0.54, "HSE06+D3(BJ)": 0.63, "rev-vdW-DF2": 0.36, "RPBE+D3(0)": 0.47}, "deepest_minimum_over_half_a_molecule_of_H₂_eV": {"r²SCAN+rVV10": 1.87, "HSE06+D3(BJ)": 1.85, "rev-vdW-DF2": 1.88, "RPBE+D3(0)": 1.83}, "top_over_half_a_molecule_of_H₂_eV": {"r²SCAN+rVV10": 2.87, "HSE06+D3(BJ)": 2.89, "rev-vdW-DF2": 2.78, "RPBE+D3(0)": 2.75}}, "agreement": {"barrier_from_above": "The 4 functionals span 0.14 eV (14% of r²SCAN+rVV10's value), and agree on the sign.", "binding_energy": "The 4 functionals span 0.13 eV (28% of r²SCAN+rVV10's value), and agree on the sign.", "top_over_the_free_atom": "The 4 functionals span 0.27 eV (50% of r²SCAN+rVV10's value), and agree on the sign."}, "the_guest's_vibrations_per_cm": {"about": "Harmonic, and negative where imaginary. The sheet is held still, so the top's lowest, which is taken as the one along the path, can be real. Those under about 100, or 200 for H, are within the noise.", "at_the_landing_from_above": [598, 664, 1926], "at_the_top": [-468, 1024, 1524]}, "what_zero_point_energy_would_add_to_the_barrier_eV": -0.04, "rates": {"about": "Passages a second of an atom at the upper landing, by harmonic transition-state theory with no tunnelling: the prefactor times exp(−barrier/kT). The prefactor has only the guest's own vibrations and zero-point energy, with the sheet held still and soft or imaginary modes taken as at least 50 cm⁻¹, so it's rough, by a factor of ten or more. It leaves out getting away on the far side, and the atom's leaving, pairing or etching the sheet by easier ways.", "at_25_C": {"log10_of_the_prefactor_per_s": 13.4, "log10_of_the_rate_per_s": {"r²SCAN+rVV10": -3.6, "HSE06+D3(BJ)": -4.2, "rev-vdW-DF2": -1.8, "RPBE+D3(0)": -2.1}, "spread_in_decades": 2.4}, "at_400_C": {"log10_of_the_prefactor_per_s": 13.2, "log10_of_the_rate_per_s": {"r²SCAN+rVV10": 5.7, "HSE06+D3(BJ)": 5.5, "rev-vdW-DF2": 6.5, "RPBE+D3(0)": 6.4}, "spread_in_decades": 1.0}}, "landing_from_above": {"height_A": 2.67, "nearest_neighbours_A": {"S": [1.41]}, "moment_in_the_guest's_paw_sphere_muB": 0.08, "guest_bader_charge_e": 0.0, "largest_move_of_a_sheet_atom_A": 0.19, "cell_moment_muB": {"r²SCAN+rVV10": 1.0, "HSE06+D3(BJ)": 1.0, "rev-vdW-DF2": 1.0, "RPBE+D3(0)": 1.0}, "gap_between_the_cells_levels_at_Γ_eV": {"r²SCAN+rVV10": 0.82, "HSE06+D3(BJ)": 1.3}}, "top_of_the_path": {"height_A": 0.85, "nearest_neighbours_A": {"S": [1.74], "W": [1.8, 1.9]}, "moment_in_the_guest's_paw_sphere_muB": 0.02, "guest_bader_charge_e": -0.22, "largest_move_of_a_sheet_atom_A": 0.44, "sheet_bonds_opened": ["S–W from 2.41 to 2.94 Å"], "cell_moment_muB": {"r²SCAN+rVV10": 1.0, "HSE06+D3(BJ)": 1.0, "rev-vdW-DF2": 1.0, "RPBE+D3(0)": 1.0}, "gap_between_the_cells_levels_at_Γ_eV": {"r²SCAN+rVV10": 0.57, "HSE06+D3(BJ)": 1.02}, "energy_of_deforming_the_sheet_alone_eV": 1.09}, "path": {"about": "From above to below, in r²SCAN+rVV10 on the quicker settings and the coarser mesh. Energies count from the landing from above, and the images' include the smearing's entropy. Images are only roughly relaxed, on springs, and can lie a few per cent over a saddle. Of two humps in a hop that mirror each other only one was climbed.", "steps": [{"minimum_eV": 0.35, "height_A": 3.23, "nearest_neighbours_A": {"S": [2.41, 2.45, 2.57]}}, {"hop": "climbed", "top_eV": "at one of its ends", "images_height_A": [3.23, 2.98, 2.86, 2.91, 2.78], "images_eV": [0.35, 0.3, 0.07, 0.29, 0.42], "images_cell_moment_muB": [1.0, 1.0, 1.0, 1.0, 1.0], "its_dips_relaxed": [{"minimum_eV": 0.0, "height_A": 2.67, "nearest_neighbours_A": {"S": [1.41]}}]}, {"minimum_eV": 0.42, "height_A": 2.78, "nearest_neighbours_A": {"S": [1.35]}}, {"hop": "climbed", "top_eV": 0.73, "images_height_A": [2.78, 2.89, 2.73, 2.28, 1.8, 1.92, 2.06], "images_eV": [0.42, 0.32, 0.3, 0.55, 0.73, 0.68, 0.43], "images_cell_moment_muB": [1.0, 1.0, 1.0, 1.0, 1.0, 1.0, 1.0], "its_dips_relaxed": [{"minimum_eV": 0.0, "height_A": 2.67, "nearest_neighbours_A": {"S": [1.42]}}]}, {"minimum_eV": 0.43, "height_A": 2.06, "nearest_neighbours_A": {"S": [1.36]}}, {"hop": "climbed", "top_eV": 1.0, "images_height_A": [2.06, 1.88, 1.53, 0.85, 0.86, 0.48, 0.0], "images_eV": [0.43, 0.54, 0.8, 1.0, 0.88, 0.33, 0.06], "images_cell_moment_muB": [1.0, 1.0, 1.0, 1.0, 1.0, 1.0, 1.0]}, {"minimum_eV": 0.06, "height_A": 0.0, "nearest_neighbours_A": {"W": [1.89, 1.89, 1.91]}}, {"hop": "climbed", "top_eV": 1.0, "images_height_A": [0.0, -0.52, -0.96, -0.85, -1.96, -1.85, -1.97, -2.06], "images_eV": [0.06, 0.36, 0.96, 1.0, 0.65, 0.8, 0.65, 0.43], "images_cell_moment_muB": [1.0, 1.0, 1.0, 1.0, 1.0, 1.0, 1.0, 1.0], "its_dips_relaxed": [{"minimum_eV": 0.0, "height_A": -2.67, "nearest_neighbours_A": {"S": [1.41]}}]}, {"minimum_eV": 0.43, "height_A": -2.06, "nearest_neighbours_A": {"S": [1.36]}}, {"hop": "a copy of another by symmetry", "top_eV": 0.73, "images_height_A": [-2.06, -1.92, -1.8, -2.28, -2.73, -2.89, -2.78], "images_eV": [0.43, 0.68, 0.73, 0.55, 0.3, 0.32, 0.42], "images_cell_moment_muB": [1.0, 1.0, 1.0, 1.0, 1.0, 1.0, 1.0], "its_dips_relaxed": [{"minimum_eV": 0.0, "height_A": -2.67, "nearest_neighbours_A": {"S": [1.42]}}]}, {"minimum_eV": 0.42, "height_A": -2.78, "nearest_neighbours_A": {"S": [1.35]}}, {"hop": "a copy of another by symmetry", "top_eV": "at one of its ends", "images_height_A": [-2.78, -2.91, -2.86, -2.98, -3.23], "images_eV": [0.42, 0.29, 0.07, 0.3, 0.35], "images_cell_moment_muB": [1.0, 1.0, 1.0, 1.0, 1.0], "its_dips_relaxed": [{"minimum_eV": 0.0, "height_A": -2.67, "nearest_neighbours_A": {"S": [1.41]}}]}, {"minimum_eV": 0.35, "height_A": -3.23, "nearest_neighbours_A": {"S": [2.41, 2.45, 2.57]}}]}, "structures": {"about": "Cartesian positions in Å, from r²SCAN+rVV10, of the guest and then of 24 of the sheet's atoms about its way.", "cell": [[14.286, 8.248, 0.0], [-14.286, 8.248, 0.0], [0.0, 0.0, 17.0]], "empty": ["W 3.17 1.83 0.00", "S -3.17 3.67 1.56", "S -3.17 3.67 -1.56", "W 0.00 1.83 0.00", "S 1.59 0.92 1.56", "S 1.59 0.92 -1.56", "W -1.59 4.58 0.00", "S 0.00 3.67 1.56", "S 0.00 3.67 -1.56", "W 0.00 -3.67 0.00", "W -1.59 -0.92 0.00", "S 0.00 -1.83 1.56", "S 0.00 -1.83 -1.56", "W 1.59 -0.92 0.00", "S 3.17 -1.83 1.56", "S 3.17 -1.83 -1.56", "W -4.76 -0.92 0.00", "S -3.17 -1.83 1.56", "S -3.17 -1.83 -1.56", "S -4.76 0.92 1.56", "S -4.76 0.92 -1.56", "W -3.17 1.83 0.00", "S -1.59 0.92 1.56", "S -1.59 0.92 -1.56"], "landing_from_above": ["H -0.60 0.35 2.69", "W 3.18 1.84 0.01", "S -3.19 3.65 1.54", "S -3.18 3.69 -1.60", "W 0.01 1.83 0.05", "S 1.62 0.91 1.58", "S 1.58 0.92 -1.54", "W -1.59 4.57 0.00", "S -0.01 3.68 1.58", "S 0.00 3.65 -1.54", "W 0.00 -3.67 0.01", "W -1.58 -0.92 0.05", "S 0.02 -1.86 1.58", "S -0.01 -1.83 -1.54", "W 1.59 -0.92 0.01", "S 3.19 -1.84 1.56", "S 3.17 -1.83 -1.56", "W -4.76 -0.91 0.00", "S -3.19 -1.84 1.58", "S -3.16 -1.83 -1.54", "S -4.76 0.93 1.54", "S -4.78 0.91 -1.60", "W -3.21 1.85 -0.07", "S -1.49 0.86 1.72", "S -1.58 0.91 -1.52"], "top_of_the_path": ["H -0.63 0.25 0.88", "W 3.17 1.83 0.02", "S -3.20 3.72 1.58", "S -3.17 3.66 -1.53", "W -0.02 1.87 0.09", "S 1.61 0.90 1.59", "S 1.55 0.93 -1.51", "W -1.59 4.60 0.02", "S 0.01 3.72 1.60", "S 0.00 3.66 -1.52", "W 0.01 -3.70 -0.03", "W -1.52 -1.00 -0.07", "S 0.01 -1.89 1.56", "S 0.04 -1.88 -1.61", "W 1.59 -0.96 -0.01", "S 3.18 -1.85 1.55", "S 3.18 -1.83 -1.57", "W -4.75 -0.92 0.01", "S -3.13 -1.84 1.53", "S -3.19 -1.84 -1.59", "S -4.79 0.91 1.58", "S -4.74 0.92 -1.53", "W -3.18 1.85 0.06", "S -1.69 1.21 1.87", "S -1.59 0.94 -1.49"]}, "run_times": ["r²SCAN+rVV10 relaxations of the perfect sheet's unit in VASP, at eight lattice constants (3 atoms): 508 s on 32 vCPUs (AMD EPYC).", "r²SCAN+rVV10 relaxation in VASP, with any trials of other spin states, 10 runs (81 to 82 atoms): 286 to 3,156 s each on 32 vCPUs (AMD EPYC, Intel Xeon).", "a search for resting places and paths, by the learned potential PET-MAD-S 1.6 (82 atoms): 1,089 s on 8 vCPUs (Intel Xeon).", "r²SCAN+rVV10 relaxation of one image across its path, in VASP, 37 runs (82 atoms): 1,175 to 7,457 s each on 16 vCPUs (AMD EPYC, Intel Xeon).", "r²SCAN+rVV10 search for a saddle in VASP, which didn't settle, 3 runs (82 atoms): 4,270 to 12,654 s each on 32 vCPUs (AMD EPYC).", "r²SCAN+rVV10 search for a saddle in VASP, with the guest's vibrations and any trials of other spin states there, 4 runs (82 atoms): 3,391 to 8,551 s each on 32 vCPUs (AMD EPYC).", "single points in VASP, with any trials of other spin states, by r²SCAN+rVV10, rev-vdW-DF2, RPBE+D3(0), 3 runs (81 to 82 atoms): 3,449 to 12,753 s each on 16 vCPUs (AMD EPYC).", "single points in VASP, with any trials of other spin states, by r²SCAN+rVV10, HSE06+D3(BJ), 3 runs (81 to 82 atoms): 1,791 to 4,499 s each on 32 vCPUs (Intel Xeon).", "single points in VASP, with any trials of other spin states, by r²SCAN+rVV10 (81 atoms): 835 s on 16 vCPUs (Intel Xeon).", "the guest's vibrations by finite differences, in r²SCAN+rVV10, in VASP (82 atoms): 2,314 s on 16 vCPUs (AMD EPYC).", "single points in VASP, with any trials of other spin states, by r²SCAN+rVV10, rev-vdW-DF2, RPBE+D3(0), 2 runs (1 to 2 atoms): 234 to 412 s each on 8 vCPUs (AMD EPYC).", "single points in VASP, with any trials of other spin states, by r²SCAN+rVV10, HSE06+D3(BJ), 2 runs (1 to 2 atoms): 165 to 475 s each on 8 vCPUs (AMD EPYC, Intel Xeon).", "single points in VASP, with any trials of other spin states, by r²SCAN+rVV10 (1 atoms): 94 s on 8 vCPUs (AMD EPYC).", "r²SCAN+rVV10 relaxation in VASP, with any trials of other spin states (2 atoms): 126 s on 8 vCPUs (AMD EPYC)."]}